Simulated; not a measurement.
{"formula": "Cu2ZnSiTe3S", "space_group": "Cm", "property": "point defect", "of": {"defect": "Mg on Cu's site"}, "method": {"name": "r²SCAN supercell at one k-point, searched from several starting structures in PBEsol, corrected for its size, and set against HSE06's band edges", "program": "VASP 6.6.1, with our DFT code for the band edges and the permittivity, and pydefect 0.10.1 for the correction", "known_error": "Twenty donors' levels were 0.15 eV from measured ones on average, but the seven deeper than 0.1 eV were 0.4 off and the worst 1.4; formation energies were 0.5 eV off for Schottky and Frenkel pairs, nearly all in halides, and a like calculation of neutral oxygen vacancies was 0.8 eV off."}, "notes": ["Charges from +1 to −1 were calculated, in a supercell of 48 atoms whose images lie 10.8 Å apart. There, at one mean-value k-point, away from Γ, VASP relaxed eleven defect structures with PBEsol, and then, with r²SCAN, the best at each charge that the defect held. A relaxation stops, often at its first step in the second functional, once it is predicted to gain under 4 meV more in the first or 8 meV in the second, and that gain is counted. One that runs out of steps may have up to 50 meV left. The size correction (after Kumagai and Oba) uses a static permittivity of 11.8 to 12.3 by axis.", "Only the nearest neighbours are listed, so longer bonds may be left out.", "The remaining notes are on the crystal's structure and ground state.", "r²SCAN puts Cu's and Ag's filled d levels too high, so such a compound's gap is typically 0.6 to 1.1 eV too narrow, and can close."], "caution": "Some of these results are doubtful; see the notes after them.", "values": {"host_band_gap_eV": 1.11, "stable_charges": [1, 0], "transition_levels": [{"charges": "+1/0", "above_valence_band_eV": 1.08, "below_conduction_band_eV": 0.02, "kind": "shallow donor"}], "formation_energy_with_fermi_level_at_valence_band_top_eV": {"+1": 0.77, "0": 1.85, "-1": 3.56}, "formation_energy_with_fermi_level_in_mid_gap_eV": 1.32, "growth_for_these_energies": {"favours_the_defect": "most", "chemical_potentials_from_elements_at_0_K_eV": {"Mg": -2.46, "Cu": -0.06}, "in_equilibrium_with": ["the phases into which the crystal would decompose, in its place", "solid Cu₄Si from our own calculations", "solid SiS₂ from the Materials Project", "solid ZnTe from the Materials Project", "solid Cu₃SiTe₄ from Alexandria", "solid Cu₂ZnSiS₄ from the Materials Project", "solid Mg₂SiS₄ from the Materials Project"]}}, "structure": {"cell": {"a": 8.15, "b": 8.236, "c": 7.008, "beta": 124.71}, "sites": [["Cu", "4b", 0, 0.2234, 0], ["Zn", "2a", 0.4683, 0, 0.4627], ["Si", "2a", 0.0046, 0, 0.4626], ["Te", "2a", 0.6222, 0, 0.2084], ["Te", "4b", 0.12, 0.2422, 0.7334], ["S", "2a", 0.1074, 0, 0.2331]], "relaxed_in": "r²SCAN", "starting_structure": "a calculated one from the Open Quantum Materials Database"}, "ground_state": {"method": "r²SCAN", "program": "our DFT code", "energy_above_hull_meV_per_atom": 48, "magnetic_order": "none"}, "notes_on_the_results": {"notes": ["Aligned by the mean electrostatic potential, HSE06's valence-band top lies 0.45 eV below r²SCAN's, and its conduction-band bottom 0.09 eV above r²SCAN's, whose gap is 0.56 eV with the supercell's settings. These values leave out spin–orbit coupling, which narrows the ground state's gap by 0.06 eV. Unless it is said below, a deep level stays put while those edges move, so its depth changes by that edge's shift.", "The level (+1/0) is shallow: no deeper state of its electron was found by a search that began in PBEsol, and a hydrogen-like model with a calculated band mass of 0.26 free-electron masses binds it by roughly 0.024 eV. No negative state was found to be stable in the gap (though the crossing (+1/−1) lies only 0.29 eV inside the conduction band).", "At a charge of +1, it has 1 S at 2.42 Å and 3 Te at 2.69 to 2.74 Å, where Cu had 1 S at 2.28 Å and 3 Te at 2.57 Å.", "At a charge of −1 it or the atoms near it can rearrange, but the best such structure that was found misses being stable by 0.60 eV where it comes nearest: it has 1 S at 2.45 Å and 3 Te at 2.66 to 2.76 Å, where Cu had 1 S at 2.28 Å and 3 Te at 2.57 Å.", "These energies put the crystal 48 meV per atom above its competing phases of other formulas, so it is taken as level with them, which narrows the chemical potentials' range or fixes them."]}, "run_times": {"this_property": ["Our DFT code, r²SCAN single point (8 atoms, 60 k-points): 8 s on 4 vCPUs (Intel Xeon 6975P-C).", "Our DFT code, HSE06 single point with band energies (8 atoms, 75 k-points, bands at 3 k-points): 1.8 min on 16 vCPUs (AMD EPYC).", "Our DFT code, r²SCAN single point with band energies (8 atoms, 100 k-points, bands at 4 k-points): 17 s on 4 vCPUs (Intel Xeon Platinum 8488C).", "Our DFT code, r²SCAN DFPT Γ-point phonons, permittivity and Born charges with their ground state (8 atoms, 200 k-points, further k-points of its own for the field's response): 2.2 min on 16 vCPUs (AMD EPYC).", "pydefect, finite-size charge corrections, 14 runs: 1 to 3 s each on 4 vCPUs, summing to 30 s.", "Its runs, timed or not, include those on the perfect crystal, and any on an element, but not those behind its hull of competing phases."]}}